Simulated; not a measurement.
{"material": "amorphous SiO₂/largely crystalline HfO₂ with an oxide layer of 75% La and 25% Zr", "family": "dipole layers between amorphous silica and largely crystalline hafnia", "design": {"dopant": "La", "codopant": "Zr", "share": 25}, "added_cations_1e14_per_cm2": {"La": 5.44, "Zr": 1.81}, "method": "Learned potentials made this structure. NEP89 quenched the two films, and PET-MAD relaxed them, and then, with every mass set to 25 u, melted the middle of the stack at 5000 K, held it at 3200 K for 4.5 ps, cooled it to 1400 K in 9 ps and then to 100 K, and relaxed it. r²SCAN at 500 eV (PAW, Γ point, dipole correction) then relaxed it for up to 12 steps, towards 0.12 eV/Å. Atoms tagged 0 stayed where the potentials put them, and those tagged 2 moved as one body. The undoped stacks' and crystalline oxides' values were calculated beforehand in the DFT code, with the same PAW files. A threshold shift is the vacuum step of a blank, which is the same stack with a layer of HfO₂, less this stack's.", "check_against_measurements": "This method missed its check: for six elements, differences between mean shifts were 0.32 V off, where 0.25 was allowed and predicting no change gives 0.44. That supports a large change's direction, and not its size. The other quantities are unchecked. No measured shift was compared for Zr.", "limits": "There is no silicon channel, gate metal or fixed charge, and the layer was put at the interface by hand. The potentials have no explicit long-range electrostatics. PET-MAD's energies favour large dipoles more than r²SCAN's do, so it probably exaggerates differences between layers. The slab's free faces can set its gap. The melt's height is fixed by an assumed volume for each oxide, which the added thickness mostly repeats.", "note": "This is one small glass. Its step scatters from glass to glass by 0.6 to 1.2 V, depending on the layer, so only the mean of many is a prediction. A state's shares are as the DFT code divides it among the atoms, and another division would give other shares.", "zero_of_the_shifts": "The blank only adds HfO₂ to HfO₂, which should shift nothing, yet its vacuum step lies 0.26 ± 0.05 V from that of the stack with no layer, for an unknown cause. So the zero of these shifts is unsure by about that much, and those from the blank were mostly more negative than the measured ones.", "threshold_shift_of_all_cells_V": {"mean": -0.582, "standard_error": 0.071, "cells": 128, "mean_from_the_stack_with_no_layer": -0.317}, "r2SCAN": {"vacuum_step_hafnia_less_silica_eV": -0.549, "slab_gap_eV": 4.081, "highest_filled_state_shares": {"O": 0.95, "Si": 0.0, "Hf": 0.05, "La": 0.0, "Zr": 0.0}, "lowest_empty_state_shares": {"O": 0.36, "Si": 0.0, "Hf": 0.32, "La": 0.29, "Zr": 0.03}, "threshold_shift_V": -1.069, "largest_force_left_eV_per_angstrom": 0.625, "dopants": {"La": {"effective_coordination_number": 5.79, "oxygen_bond_angstrom": 2.456, "share_of_its_oxygens_on_Si": 0.62, "share_of_its_oxygens_on_Hf": 0.46}, "Zr": {"effective_coordination_number": 5.63, "oxygen_bond_angstrom": 2.104, "share_of_its_oxygens_on_Si": 0.5, "share_of_its_oxygens_on_Hf": 0.5}}, "Si_O_Si_bridges": 38, "oxygens_on_one_Si": 20, "O_O_bonds": 0}, "structure_from_the_learned_potentials": {"cell_angstrom": [10.5, 10.5, 30.0], "elements": "O O O O O O Si Si O Si Si O Si Si O O O Si O O O O O Si O Si O O O O O O Si O O Si Si Si O Si O O O O Si O O O Si O O Si Si Si O Si O O O Si O Si O O O Si O O O Si O O O Hf O Hf O O Hf O O O O O Hf Hf O O O O O O Hf O Hf O O O O Hf O O O O O O Hf Hf Hf Hf O O Hf O O O Hf Hf O O O Hf O O O Hf Hf Hf O Hf O O O Hf Hf O O Hf O O O O O Hf O O La O O O O O La O O La O O Zr La La O O Zr La", "tags": "010010110101110000001111100001100101110110010101000011100010001111111111211221122212122212112112111122211112121122222122212122222121121112112111111111111111111111111", "positions_angstrom": [[6.141, 8.973, 7.63], [10.323, 3.714, 12.812], [9.391, 1.949, 9.39], [10.166, 5.298, 6.584], [0.823, 7.569, 10.096], [6.963, 2.756, 8.742], [8.36, 3.195, 9.498], [9.743, 10.355, 12.872], [1.742, 6.793, 5.812], [4.301, 8.552, 10.734], [8.683, 5.002, 7.19], [9.028, 0.448, 11.502], [8.77, 4.041, 12.449], [4.189, 6.286, 15.706], [5.403, 3.307, 6.784], [3.148, 7.397, 7.988], [1.824, 9.548, 8.313], [3.17, 6.574, 6.584], [3.683, 3.306, 8.762], [4.172, 9.455, 9.379], [4.941, 9.411, 11.932], [7.456, 3.826, 16.424], [8.904, 5.696, 12.429], [3.298, 3.985, 10.258], [5.212, 7.297, 10.354], [0.199, 6.823, 6.334], [8.494, 9.266, 6.906], [4.538, 7.1, 5.855], [6.724, 8.22, 5.334], [2.777, 2.897, 11.344], [0.281, 5.482, 14.716], [7.877, 6.436, 6.968], [0.592, 8.653, 8.9], [2.322, 5.311, 10.074], [10.077, 9.801, 9.383], [9.05, 0.412, 9.879], [1.848, 6.649, 10.921], [5.477, 8.888, 16.264], [7.638, 0.006, 9.144], [7.682, 6.64, 11.912], [3.178, 7.221, 14.815], [3.407, 5.007, 6.835], [8.854, 4.558, 8.763], [2.167, 3.871, 13.74], [5.357, 8.448, 6.273], [7.724, 3.728, 13.65], [4.016, 9.436, 6.615], [2.534, 1.316, 13.637], [8.147, 7.855, 6.124], [7.968, 3.675, 6.504], [6.979, 1.038, 6.797], [7.304, 10.127, 7.617], [3.08, 2.673, 12.96], [5.528, 5.743, 10.205], [9.303, 7.494, 16.206], [4.506, 4.257, 7.751], [0.11, 7.644, 7.736], [5.345, 5.358, 8.664], [6.855, 6.926, 13.333], [3.329, 9.028, 8.063], [9.567, 7.525, 5.356], [6.842, 2.643, 7.132], [8.235, 3.388, 11.095], [7.849, 8.14, 11.42], [5.117, 5.05, 15.135], [8.729, 3.008, 17.045], [4.604, 4.666, 10.978], [4.638, 2.89, 13.296], [7.0, 5.653, 10.824], [0.892, 4.865, 13.368], [1.288, 6.025, 12.308], [2.959, 7.808, 11.348], [10.31, 3.571, 24.664], [10.37, 9.293, 19.492], [6.838, 7.743, 20.734], [10.309, 10.262, 23.138], [5.059, 9.143, 22.851], [6.797, 5.249, 21.027], [5.02, 6.657, 20.514], [5.058, 6.421, 22.652], [5.06, 3.892, 22.842], [6.807, 3.572, 24.661], [1.209, 5.516, 18.827], [8.559, 9.147, 22.846], [5.034, 1.488, 20.546], [6.809, 5.01, 23.132], [10.311, 6.378, 24.604], [10.307, 1.128, 24.615], [9.257, 1.657, 16.373], [1.558, 9.142, 22.847], [10.318, 5.287, 20.98], [3.265, 5.351, 20.886], [1.558, 7.669, 24.235], [4.923, 0.192, 18.989], [4.692, 1.227, 17.151], [8.56, 3.897, 22.849], [10.163, 2.599, 20.714], [5.033, 8.179, 19.064], [8.476, 5.302, 19.057], [3.292, 9.291, 19.376], [5.066, 1.171, 22.654], [8.559, 6.424, 22.649], [3.306, 8.818, 24.666], [6.83, 0.018, 20.903], [8.444, 2.781, 18.678], [1.55, 8.107, 18.834], [6.791, 4.107, 19.329], [1.559, 2.423, 24.24], [8.592, 6.68, 20.549], [5.058, 7.671, 24.238], [10.38, 7.828, 20.863], [6.757, 9.415, 17.142], [10.311, 5.008, 23.132], [3.309, 6.375, 24.607], [1.563, 6.419, 22.65], [10.307, 8.819, 24.662], [3.309, 10.256, 23.137], [5.988, 3.35, 14.653], [6.808, 6.378, 24.606], [6.809, 8.82, 24.664], [8.56, 1.176, 22.654], [1.532, 1.548, 20.485], [1.561, 3.89, 22.845], [5.878, 1.697, 15.688], [3.31, 3.569, 24.663], [3.31, 5.008, 23.132], [8.558, 7.674, 24.234], [5.06, 2.424, 24.236], [3.311, 1.127, 24.607], [8.542, 1.4, 20.506], [1.555, 1.169, 22.657], [3.34, 2.517, 20.519], [1.555, 0.077, 19.097], [6.809, 10.262, 23.139], [10.277, 4.101, 19.24], [10.289, 0.072, 21.037], [1.287, 2.808, 18.875], [8.559, 2.424, 24.241], [3.245, 7.846, 20.766], [6.82, 2.584, 20.708], [6.813, 1.129, 24.615], [3.355, 0.012, 21.006], [8.683, 8.111, 19.022], [1.578, 6.626, 20.517], [8.398, 9.72, 13.661], [5.814, 9.224, 14.71], [9.07, 9.831, 15.966], [5.278, 5.369, 18.97], [10.25, 0.88, 14.024], [4.137, 9.742, 16.685], [3.078, 2.195, 16.748], [0.931, 9.262, 15.751], [3.251, 4.086, 18.564], [8.732, 0.075, 18.966], [5.35, 7.271, 16.352], [8.341, 5.862, 15.285], [0.42, 9.302, 12.609], [3.177, 5.684, 16.82], [6.656, 8.946, 12.945], [1.169, 7.004, 16.558], [1.022, 2.186, 15.461], [5.339, 2.661, 18.581], [10.007, 4.034, 17.044], [6.885, 9.194, 19.273], [2.289, 9.33, 13.873]]}, "structure_after_r2SCAN": {"cell_angstrom": [10.5, 10.5, 30.0], "elements": "O O O O O O Si Si O Si Si O Si Si O O O Si O O O O O Si O Si O O O O O O Si O O Si Si Si O Si O O O O Si O O O Si O O Si Si Si O Si O O O Si O Si O O O Si O O O Si O O O Hf O Hf O O Hf O O O O O Hf Hf O O O O O O Hf O Hf O O O O Hf O O O O O O Hf Hf Hf Hf O O Hf O O O Hf Hf O O O Hf O O O Hf Hf Hf O Hf O O O Hf Hf O O Hf O O O O O Hf O O La O O O O O La O O La O O Zr La La O O Zr La", "tags": "010010110101110000001111100001100101110110010101000011100010001111111111211221122212122212112112111122211112121122222122212122222121121112112111111111111111111111111", "positions_angstrom": [[6.141, 8.973, 7.63], [10.372, 3.875, 12.98], [9.391, 1.949, 9.39], [10.166, 5.298, 6.584], [0.856, 7.615, 10.105], [6.963, 2.756, 8.742], [8.363, 3.202, 9.515], [9.935, 10.428, 12.697], [1.742, 6.793, 5.812], [4.415, 8.563, 10.715], [8.683, 5.002, 7.19], [8.799, 0.298, 11.468], [8.883, 4.2, 12.4], [4.224, 6.706, 15.429], [5.403, 3.307, 6.784], [3.148, 7.397, 7.988], [1.824, 9.548, 8.313], [3.17, 6.574, 6.584], [3.683, 3.306, 8.762], [4.172, 9.455, 9.379], [5.13, 9.431, 11.868], [7.288, 4.233, 16.254], [9.122, 5.803, 12.074], [3.283, 4.063, 10.222], [5.319, 7.319, 10.295], [0.199, 6.823, 6.334], [8.494, 9.266, 6.906], [4.538, 7.1, 5.855], [6.724, 8.22, 5.334], [2.686, 3.075, 11.352], [0.338, 5.951, 14.617], [7.877, 6.436, 6.968], [0.592, 8.653, 8.9], [2.369, 5.409, 9.95], [10.077, 9.801, 9.383], [9.04, 0.407, 9.847], [1.932, 6.71, 10.868], [5.64, 9.323, 15.718], [7.638, 0.006, 9.144], [7.849, 6.693, 11.626], [3.217, 7.593, 14.501], [3.407, 5.007, 6.835], [8.854, 4.558, 8.763], [2.213, 4.112, 13.819], [5.357, 8.448, 6.273], [7.755, 4.115, 13.556], [4.016, 9.436, 6.615], [2.501, 1.575, 13.579], [8.147, 7.855, 6.124], [7.968, 3.675, 6.504], [6.979, 1.038, 6.797], [7.304, 10.127, 7.617], [3.062, 2.948, 12.962], [5.553, 5.753, 10.191], [9.421, 7.963, 16.13], [4.506, 4.257, 7.751], [0.11, 7.644, 7.736], [5.345, 5.358, 8.664], [7.119, 7.179, 13.028], [3.329, 9.028, 8.063], [9.567, 7.525, 5.356], [6.842, 2.643, 7.132], [8.361, 3.377, 11.121], [8.022, 8.12, 10.931], [5.058, 5.422, 14.877], [8.564, 3.342, 16.78], [4.586, 4.731, 10.966], [4.636, 3.112, 13.197], [7.033, 5.589, 10.755], [0.947, 5.078, 13.411], [1.388, 6.074, 12.226], [3.066, 7.835, 11.294], [10.11, 3.978, 24.336], [10.142, 9.66, 19.191], [6.615, 8.126, 20.44], [10.108, 10.668, 22.811], [4.859, 9.55, 22.523], [6.631, 5.643, 20.696], [4.821, 7.018, 20.191], [4.858, 6.828, 22.324], [4.859, 4.298, 22.514], [6.606, 3.979, 24.334], [1.076, 5.874, 18.488], [8.358, 9.553, 22.518], [4.853, 1.87, 20.187], [6.608, 5.417, 22.804], [10.111, 6.784, 24.276], [10.106, 1.535, 24.288], [9.088, 1.975, 16.153], [1.357, 9.548, 22.519], [10.139, 5.675, 20.643], [3.072, 5.732, 20.549], [1.358, 8.076, 23.908], [4.641, 0.519, 18.607], [4.668, 1.534, 16.799], [8.359, 4.303, 22.522], [10.0, 2.992, 20.386], [4.791, 8.533, 18.754], [8.309, 5.671, 18.725], [3.073, 9.65, 19.17], [4.866, 1.577, 22.327], [8.358, 6.83, 22.321], [3.105, 9.224, 24.338], [6.591, 0.418, 20.562], [8.292, 3.125, 18.405], [1.386, 8.483, 18.557], [6.628, 4.472, 19.0], [1.358, 2.829, 23.912], [8.379, 7.045, 20.227], [4.858, 8.077, 23.911], [10.178, 8.202, 20.536], [6.602, 9.895, 16.896], [10.11, 5.415, 22.805], [3.109, 6.781, 24.28], [1.363, 6.825, 22.322], [10.107, 9.225, 24.335], [3.108, 10.662, 22.81], [6.003, 3.739, 14.485], [6.608, 6.785, 24.279], [6.609, 9.226, 24.336], [8.359, 1.583, 22.327], [1.35, 1.94, 20.147], [1.36, 4.296, 22.518], [5.985, 2.071, 15.479], [3.11, 3.976, 24.335], [3.109, 5.414, 22.805], [8.358, 8.08, 23.906], [4.86, 2.831, 23.909], [3.111, 1.534, 24.279], [8.365, 1.801, 20.189], [1.354, 1.576, 22.33], [3.163, 2.905, 20.153], [1.349, 0.439, 18.788], [6.609, 10.668, 22.812], [10.134, 4.491, 18.899], [10.09, 0.46, 20.711], [1.105, 3.152, 18.497], [8.359, 2.83, 23.913], [3.044, 8.225, 20.536], [6.635, 2.975, 20.413], [6.613, 1.536, 24.287], [3.16, 0.434, 20.702], [8.436, 8.475, 18.742], [1.388, 6.987, 20.194], [9.009, 9.249, 13.413], [6.563, 9.57, 14.39], [8.789, 10.183, 15.634], [5.116, 5.719, 18.661], [9.914, 1.099, 13.79], [4.28, 10.212, 15.737], [3.071, 2.532, 16.46], [1.119, 9.981, 15.428], [3.108, 4.438, 18.191], [8.519, 0.431, 18.686], [5.454, 7.718, 15.89], [8.519, 6.212, 15.239], [0.853, 9.924, 12.171], [3.224, 6.24, 16.608], [7.161, 9.168, 12.463], [1.263, 7.622, 16.25], [0.976, 2.034, 15.388], [5.226, 2.986, 18.265], [9.802, 4.405, 16.725], [6.665, 9.561, 18.992], [2.654, 9.705, 13.598]]}, "run_times": ["melt and quench of 2 cells with the learned potential PET-MAD, 64 runs (165 atoms): 2,070 to 5,464 s each on 4 vCPUs (AMD EPYC, Intel Xeon).", "r²SCAN relaxation, 128 runs (165 atoms): 116 to 907 s each on 16 vCPUs (AMD EPYC, Intel Xeon).", "HSE06 single point, 4 runs (165 atoms): 551 to 879 s each on 16 vCPUs (AMD EPYC, Intel Xeon)."]}